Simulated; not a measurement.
{"formula": "Nb2PdS6", "space_group": "C2/m", "property": "dilute substitutional solute", "of": {"solute": "Ba"}, "method": {"name": "r²SCAN+rVV10 supercell, relaxed in a fixed cell and corrected for its strain", "program": "dft", "known_error": "In pure non-magnetic metals, plain r²SCAN missed 22 measured heats of solution by 0.13 eV on average and up to 0.5, 32 changes of volume by 0.6 Å³ and up to 3.8, with transition metals' the worst, and 18 bindings with a vacancy by 0.07 eV and up to 0.2, and all three heats at saturation were 0.3 to 0.7 eV too high; no compound was checked."}, "notes": ["One atom of Ba took the place of one of S or Pd or Nb in a supercell of 54 atoms that repeats every 9.8 Å, and the atoms were relaxed in the fixed cell. Each of five unlike sites was calculated.", "An element's sites are numbered in the order in which the structure lists them."], "caution": "Some of these results are doubtful; see the notes after them.", "values": {"replaces": "S", "site": ["S", "4i", 0.34, 0, 0.4596], "heat_of_solution_from_its_element_eV": -2.68, "chemical_potential_of_the_replaced_atom_for_that_heat_from_its_element_eV": -0.32, "heat_of_solution_at_saturation_eV": 2.35, "change_of_volume_Å3_per_solute_atom": 8.6}, "structure": {"cell": {"a": 11.886, "b": 3.28, "c": 9.978, "beta": 115.8}, "sites": [["Pd", "2a", 0, 0, 0], ["Nb", "4i", 0.3157, 0, 0.7076], ["S", "4i", 0.0114, 0, 0.2402], ["S", "4i", 0.2174, 0, 0.1263], ["S", "4i", 0.34, 0, 0.4596]], "relaxed_in": "r²SCAN+rVV10", "starting_structure": "a calculated one from the Materials Project"}, "ground_state": {"method": "r²SCAN+rVV10", "program": "dft", "energy_above_hull_meV_per_atom": 0, "magnetic_order": "none"}, "notes_on_the_results": {"notes": ["Its heat of solution on S3 is −2.68 eV, counted from bcc Ba (space group Im-3m), so dissolving it gives off heat. That is for the growth of the host that favours the solute most, with a chemical potential, counted from the element at 0 K, of −0.32 eV for S, in equilibrium with solid Nb₂Pd₃S₈ (structure by analogy) and solid PdNb₄S₈ (structure by analogy). The heat would be −2.44 eV on S1, −2.20 eV on S2, −1.42 eV on Pd and −0.86 eV on Nb, in the growth that favours each. So those differences needn't be site preferences. The Ba prefers the site of S3 to that of Pd by 1.51 eV where the host is grown poorest in S, and the site of S3 to that of Pd by 1.00 eV where it is poorest in Pd or Nb. At saturation the heat on S3 is 2.35 eV, with chemical potentials, counted from the elements at 0 K, of −4.94 eV for Ba and −0.24 eV for S, in equilibrium with solid Nb₂Pd₃S₈ (structure by analogy), solid BaNb₃S₆ (structure by analogy) and solid Ba₃Nb₂S₉ (structure by analogy). That heat depends on how stable solid Nb₂Pd₃S₈, solid BaNb₃S₆ and solid Ba₃Nb₂S₉ really are, for which only a predicted structure was used. The higher the heat at saturation, the less dissolves.", "With the Ba on S3, relaxing moves the nearest atoms: 3 Nb by 0.32 Å outwards on average. The Ba ends 1.19 Å off the site, and as nearest neighbours has 6 S at 2.81 to 3.23 Å. By the cell's stress and the host's bulk modulus, each atom of Ba would swell the crystal by 8.6 Å³, or 44% of a mean atom's volume. For the fixed cell's strain, 0.02 eV has been taken off its energy there. This state has no moments, and no run started with one on the solute.", "On S1 the Ba would change the volume by +5.3 Å³, ends 1.08 Å off the site, and has 9 S at 3.11 to 3.54 Å, 1 Pd at 3.31 Å and 3 Nb at 3.47 to 3.65 Å. On S2 it would change the volume by +7.1 Å³, ends 0.95 Å off the site, and has 7 S at 2.88 to 3.33 Å and 1 Pd at 3.27 Å. On Pd it would change the volume by +20.4 Å³, ends 1.26 Å off the site, and has 5 S at 2.72 to 3.18 Å and 1 Pd at 3.21 Å. On Nb it would change the volume by +15.1 Å³, ends 2.11 Å off the site, and has 7 S at 2.81 to 3.20 Å.", "No site between the atoms was calculated. Each cell was relaxed again after the Ba had been pushed 0.3 Å off its place, so that no symmetry could hold it. That lowered the cell's energy by 0.55 eV for the lone Ba on Pd, and the results above are for that form. A lower form may still have been missed. Zero-point motion and the entropy of vibrations are left out."]}, "run_times": {"this_property": ["Choice of a supercell: 2 s on 16 vCPUs (Intel Xeon).", "r²SCAN+rVV10 single point, 15 runs: from 11 s (9 atoms, 900 k-points) to 12 min (54 atoms, 150 k-points) on 16 vCPUs, summing to 30 min.", "r²SCAN+rVV10 relaxation in a fixed cell, 17 runs (54 atoms, 16 k-points): from 25 s (6 steps) to 2.6 min (spin-polarised, 6 steps) on 16 vCPUs, summing to 17 min.", "Together these used 12 vCPU-hours.", "Its runs, timed or not, include those on the perfect crystal, but not any shared ones behind its elements' energies and its competing phases."]}}